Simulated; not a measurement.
{"title": "Dissociative adsorption, on W(110), with half a layer of O in threefold hollows (2×1): N₂H₄ dissociates at a bond to H", "sort": "dissociative adsorption", "process": "Steps of this sort occur in chemical vapour and atomic layer deposition. These molecules and this surface are one of many combinations that were calculated for comparison, and need not be a working process.", "equation": "N₂H₄ → NHNH₂* + H*", "notation": "A star marks what is bound to the surface.", "surface": "W(110), with half a layer of O in threefold hollows (2×1)", "molecules": ["N₂H₄, hydrazine"], "series": [{"series": "on several surfaces: N₂H₄ dissociates at a bond to H", "what_changes": "the surface", "here": "W(110), with half a layer of O in threefold hollows (2×1)"}, {"series": "on W(110), with half a layer of O in threefold hollows (2×1): HY dissociates at a bond to H", "what_changes": "the molecule HY", "here": "N₂H₄"}], "method": {"slab": "The slab was cut from the bulk crystal, with 4 atomic layers. The lowest 2 are held at the bulk's places. The cell has r²SCAN+rVV10's own lattice constants. For this record DFT relaxed all but the 32 held atoms of the slab's 72 (W₆₄O₈), in a periodic cell of 10.95 by 10.95 Å at 109° (1.13 nm²) that is 22.5 Å high.", "dft": "Plane-wave PAW DFT in our DFT code, with a cutoff of 540 eV (around which the plane waves fade out), a 3×3 mesh of k-points centred on Γ, Gaussian smearing of 0.2 eV and a dipole correction. Each gas is one molecule in a box, at the same cutoff. Structures were converged on r²SCAN+rVV10's own forces, to 0.03 eV/Å unless a doubt says otherwise, by our optimiser, in which a learned potential only chooses the next point. Each energy is then a single point with a search for lower electronic states, magnetic ones included. The values in rev-vdW-DF2 and RPBE are such single points on r²SCAN+rVV10's structures, and not those methods' own minima or saddles. RPBE has no dispersion term, so can put a state that dispersion binds, as it does a large adsorbed molecule, far too high.", "search": "Paths were searched with the potential PET-MAD (PET-MAD-S 1.6, learned from r²SCAN without spin), with D3(BJ) added. From 8 choices of reacting atoms it relaxed 207 poses with the bonds half made, tried to climb from 32 of them to saddles, and drove the bonds from 20 other starts, and found 45 paths, repeats included. The choices were of these sorts: with the molecule's H brought to an O atom bonded to three W, and its N to a W atom bonded to one O and ten W; with the molecule's H brought to an O atom bonded to three W, and its N to a W atom bonded to two O and ten W; over one W atom; with the molecule's H brought to a W atom bonded to one O and ten W, and its N to a W atom bonded to one O and ten W; with the molecule's H brought to a W atom bonded to two O and ten W, and its N to a W atom bonded to one O and ten W; with the molecule's H brought to a W atom bonded to one O and ten W, and its N to a W atom bonded to two O and ten W. A second learned potential made 181 further searches for saddles and relaxed 200 poses of the adsorbed gas. The path that is given began as the second potential's proposal. 7 of the lowest paths were then tried in DFT. The record gives one that runs downhill from the gas if there is one, and otherwise the lowest, preferring those without side reactions. Each saddle has a negative curvature in DFT, and was followed down on both sides. A lower path, or another reaction altogether, may exist. Any barrier between the gas and the path's start wasn't searched for in DFT.", "zero_point_terms": "They are harmonic, from the vibrations of 10 atoms at and around the reacting bonds, with all the others held. Each is for r²SCAN+rVV10's own states, and needn't suit a method whose value is between others.", "warnings": "The optimiser's points go through the program's interface for dynamics, which can warn of a trajectory's energy whenever the search jumps to an unrelated structure. A real change of electronic state at a given structure shows against its single point, and is then listed as a doubt."}, "known_errors": ["This sort of step missed our check against measurements. Against 10 barriers from the gas to the dissociation of H₂, CH₄ and NH₃ on elemental metals, derived from experiments, r²SCAN+rVV10 was off by 0.34 eV on average (55% of their mean size), and too low in 9. Of 24 differences over 0.3 eV between those cases, r²SCAN+rVV10 had the right sign in 24, and was off by 0.26 eV (35%) on average. Most of the references are for a rigid face, where ours relaxes. That of H₂ on Ru is on the way in from the gas, where ours is a later saddle. No precursor was checked.", "In 97 random steps of this kind, searched with one potential, a second search with twice the tries found a path more than 0.1 eV lower, or one with no barrier, in 16, where barriers averaged 0.9 eV. Three slower ones hadn't ended, and neither search can find a mechanism that wasn't among its routes.", "On our structures, mostly of non-metals, VASP's single points repeated 133 of r²SCAN+rVV10's barriers to 0.008 eV on average (1% of their mean size), and 159 reaction energies to 0.012 eV (1%). A finer k-mesh moved such values by under 0.01 eV on average (under 1%), and by 0.17 eV at most.", "Energies are electronic ones, extrapolated to no smearing, with no zero-point, thermal or entropy terms and no spin–orbit coupling. They hold for this slab and coverage, and the slab's size wasn't varied for this case."], "reacting_bonds": {"site_and_mechanism": "with the molecule's H brought to an O atom bonded to three W, and its N to a W atom bonded to one O and ten W", "bonds_to_break": ["H75–N73"], "pairs_that_the_search_drew_together": ["H75–O72", "N73–W60"]}, "outcome": "One saddle was found on the path.", "values": [{"quantity": "barrier", "definition": "The energy of the saddle less that of the path's start.", "eV": {"r²SCAN+rVV10": 0.66, "rev-vdW-DF2": 0.58, "RPBE": 0.53}, "agreement": "The slab's 2 methods with dispersion span 0.08 eV, or 12% of r²SCAN+rVV10's value.", "zero_point_term_to_add_eV": {"r²SCAN+rVV10": -0.15}}, {"quantity": "saddle's energy from the gas", "definition": "The energy of the saddle less that of the reactants apart. It's negative where the saddle lies below the gas's level.", "eV": {"r²SCAN+rVV10": -1.02, "rev-vdW-DF2": -0.95, "RPBE": 0.0}, "agreement": "The slab's 2 methods with dispersion agree on the sign, and span 0.07 eV, or 7% of r²SCAN+rVV10's value.", "zero_point_term_to_add_eV": {"r²SCAN+rVV10": -0.05}}, {"quantity": "reverse barrier", "definition": "The energy of the saddle less that of the path's end.", "eV": {"r²SCAN+rVV10": 0.41, "rev-vdW-DF2": 0.35, "RPBE": 0.34}, "agreement": "The slab's 2 methods with dispersion span 0.06 eV, or 15% of r²SCAN+rVV10's value.", "zero_point_term_to_add_eV": {"r²SCAN+rVV10": -0.09}}, {"quantity": "adsorption energy", "definition": "The energy of the path's start less that of the reactants apart. It's negative where the gas binds, before it reacts. Only places near the reacting sites were searched.", "eV": {"r²SCAN+rVV10": -1.68, "rev-vdW-DF2": -1.53, "RPBE": -0.54}, "agreement": "The slab's 2 methods with dispersion agree on the sign, and span 0.15 eV, or 9% of r²SCAN+rVV10's value. RPBE, without dispersion, has the same sign as r²SCAN+rVV10.", "zero_point_term_to_add_eV": {"r²SCAN+rVV10": 0.11}}, {"quantity": "reaction energy", "definition": "The energy of the path's end less that of the reactants apart. It's negative where the step releases energy. The product is the minimum in which this path ends, and may not be the lowest.", "eV": {"r²SCAN+rVV10": -1.43, "rev-vdW-DF2": -1.3, "RPBE": -0.34}, "agreement": "The slab's 2 methods with dispersion agree on the sign, and span 0.13 eV, or 9% of r²SCAN+rVV10's value. RPBE, without dispersion, has the same sign as r²SCAN+rVV10.", "zero_point_term_to_add_eV": {"r²SCAN+rVV10": 0.04}}, {"quantity": "reaction energy to the lowest product found", "definition": "The same equation's energy, to the lowest product of a separate search over sites and conformers, which a learned potential proposed and DFT relaxed. No path to that product was calculated. This case's series take this value. Its route or site, before it relaxed: with the molecule's H brought to a W atom bonded to one O and ten W, and its N to a W atom bonded to one O and ten W. In it N73 is bonded to H76, N74, W52 and W64; H75 is bonded to W51 and W63.", "eV": {"r²SCAN+rVV10": -2.9, "rev-vdW-DF2": -2.64, "RPBE": -1.54}, "agreement": "The slab's 2 methods with dispersion agree on the sign, and span 0.26 eV, or 9% of r²SCAN+rVV10's value. RPBE, without dispersion, has the same sign as r²SCAN+rVV10."}], "rate_constants": {"about": "log₁₀ of rates in s⁻¹ over one saddle at one site, by harmonic transition-state theory. Each takes its method's energies, and r²SCAN+rVV10's quantum vibrations of the atoms that the zero-point terms cover, with those under 50 cm⁻¹ raised to that. The spread is that of the methods with dispersion. It isn't the whole error, since tunnelling, other paths, anharmonic motion and the other atoms' entropy are left out. None is given where a barrier is too low for the theory, or from a molecule that the method binds by under 3kT. They haven't been checked against measurements, and aren't rates of growth or etching.", "tables": [{"of": "From the path's start over the saddle. The molecule can desorb instead, so this doesn't rank gases by how readily they react.", "rates": [{"celsius": 100, "log10_per_second": {"r²SCAN+rVV10": 6.0, "rev-vdW-DF2": 7.1, "RPBE": 7.7}, "spread_in_decades": 1.1}, {"celsius": 200, "log10_per_second": {"r²SCAN+rVV10": 7.5, "rev-vdW-DF2": 8.3, "RPBE": 8.8}, "spread_in_decades": 0.8}, {"celsius": 300, "log10_per_second": {"r²SCAN+rVV10": 8.5, "rev-vdW-DF2": 9.2, "RPBE": 9.6}, "spread_in_decades": 0.7}, {"celsius": 400, "log10_per_second": {"r²SCAN+rVV10": 9.1, "rev-vdW-DF2": 9.8, "RPBE": 10.1}, "spread_in_decades": 0.7}]}, {"of": "Backwards from the path's end over the saddle.", "rates": [{"celsius": 100, "log10_per_second": {"r²SCAN+rVV10": 8.3, "rev-vdW-DF2": 9.1, "RPBE": 9.3}, "spread_in_decades": 0.8}, {"celsius": 200, "log10_per_second": {"r²SCAN+rVV10": 9.2, "rev-vdW-DF2": 9.9, "RPBE": 10.0}, "spread_in_decades": 0.7}, {"celsius": 300, "log10_per_second": {"r²SCAN+rVV10": 9.8, "rev-vdW-DF2": 10.4, "RPBE": 10.5}, "spread_in_decades": 0.6}, {"celsius": 400, "log10_per_second": {"r²SCAN+rVV10": 10.3, "rev-vdW-DF2": 10.7, "RPBE": 10.8}, "spread_in_decades": 0.4}]}]}, "states": {"about": "All of these are r²SCAN+rVV10's, unless a key names another method. An atom's number is its place in the cell, and a bonded neighbour is any atom within about 1.3 times the sum of the covalent radii, which at a saddle can be a mere contact. Energies count from the surface before the step, with any arriving gas far away. An imaginary wavenumber is from DFT's curvature along a direction that the optimiser's model gave, so its size is a lower limit. Stiff vibrations are the harmonic ones above 1300 cm⁻¹, of the atoms around the reacting bonds alone. Where a molecule has no bound empty level, its LUMO is a state of its box. A d band's centre is taken from 10 eV below the Fermi level to 5 eV above. The dipole is the whole cell's, and is positive where its positive end is on top.", "in_order": [{"state": "the surface before the step", "is": "a minimum", "bonded_neighbours_Å": {"W60": "O72 2.04, 10 W at 2.63 to 3.20", "O72": "W60 2.04, W64 2.05, W61 2.07"}, "bader_charges_e": {"W60": 0.38, "O72": -1.14}, "work_function_eV": 5.13, "d_band_centres_from_the_fermi_level_eV": {"W60": -0.55}, "dipole_e_Å": 0.0}, {"state": "the arriving gas", "is": "a molecule of N₂H₄", "lengths_Å": {"H75–N73": 1.02}, "stiff_vibrations_per_cm": [1304, 1337, 1673, 1687, 3441, 3454, 3547, 3553], "bonded_neighbours_Å": {"N73": "H76 1.01, H75 1.02, N74 1.43", "H75": "N73 1.02"}, "bader_charges_e": {"N73": -0.69, "H75": 0.33}, "homo_lumo_gap_eV": {"r²SCAN+rVV10": 5.77}}, {"state": "the path's start", "is": "a minimum", "energy_eV": -1.68, "lengths_Å": {"H75–N73": 1.02, "H75–O72": 2.4, "N73–W60": 2.29}, "stiff_vibrations_per_cm": [1382, 1593, 1614, 3375, 3381, 3472, 3494], "bonded_neighbours_Å": {"W60": "O72 2.14, N73 2.29, 10 W at 2.66 to 3.23", "O72": "W64 2.02, W61 2.06, W60 2.14", "N73": "H76 1.02, H75 1.02, N74 1.46, W60 2.29", "H75": "N73 1.02"}, "bader_charges_e": {"W60": 0.54, "O72": -1.18, "N73": -0.77, "H75": 0.42, "sum over the atoms from the gas": 0.18}, "work_function_eV": 3.78, "dipole_e_Å": 0.84, "other_bonds_since_the_reactants": "W57–N74 formed"}, {"state": "the saddle", "is": "a saddle", "energy_eV": -1.02, "lengths_Å": {"H75–N73": 1.35, "H75–O72": 1.14, "N73–W60": 2.18}, "imaginary_wavenumber_per_cm": 743, "stiff_vibrations_per_cm": [1347, 1448, 1483, 1620, 3374, 3464, 3480], "bonded_neighbours_Å": {"W60": "N73 2.18, 10 W at 2.57 to 3.33", "O72": "H75 1.14, W64 2.03, W61 2.06", "N73": "H76 1.02, H75 1.35, N74 1.45, W60 2.18", "H75": "O72 1.14, N73 1.35"}, "bader_charges_e": {"W60": 0.35, "O72": -1.19, "N73": -0.86, "H75": 0.58, "sum over the atoms from the gas": 0.15}, "work_function_eV": 4.18, "dipole_e_Å": 0.58, "other_bonds_since_the_reactants": "W57–N74 formed, and W60–O72 parted"}, {"state": "the path's end", "is": "a minimum", "energy_eV": -1.43, "lengths_Å": {"H75–N73": 2.76, "H75–O72": 0.97, "N73–W60": 2.14}, "stiff_vibrations_per_cm": [1352, 1631, 3368, 3403, 3457, 3710], "bonded_neighbours_Å": {"W60": "N73 2.14, 10 W at 2.60 to 3.23", "O72": "H75 0.97, W64 2.08, W61 2.18", "N73": "H76 1.02, N74 1.44, W60 2.14, W56 2.23", "H75": "O72 0.97"}, "bader_charges_e": {"W60": 0.33, "O72": -1.19, "N73": -0.88, "H75": 0.56, "sum over the atoms from the gas": 0.1}, "work_function_eV": 4.05, "dipole_e_Å": 0.66, "other_bonds_since_the_reactants": "W56–N73 and W57–N74 formed, and W60–O72 parted"}]}, "structures": {"about": "Positions in Å of the reacting groups and the atoms that hold them, with the vacuum along +z. The slab is periodic in its plane, so two bonded atoms may be printed a cell apart. The minima and saddles are r²SCAN+rVV10's.", "the path's start": "W56 -3.70 2.53 12.64; W57 -1.97 5.21 12.75; W60 -1.04 2.59 12.76; W61 0.92 5.14 12.70; W64 1.83 2.56 12.71; O72 0.51 3.52 13.91; N73 -1.76 2.93 14.91; N74 -1.94 4.39 14.92; H75 -1.02 2.67 15.56; H76 -2.63 2.49 15.20; H77 -1.07 4.81 15.26; H78 -2.70 4.64 15.55", "the saddle": "W56 -3.68 2.51 12.66; W57 -1.92 5.18 12.78; W60 -1.11 2.58 12.66; W61 0.95 5.18 12.72; W64 1.86 2.61 12.76; O72 1.06 3.77 14.21; N73 -1.22 3.07 14.77; N74 -1.93 4.32 14.89; H75 0.08 3.42 14.69; H76 -1.50 2.42 15.51; H77 -1.45 4.96 15.53; H78 -2.88 4.16 15.23", "the path's end": "W56 -3.64 2.55 12.73; W57 -1.91 5.20 12.73; W60 -1.04 2.57 12.63; W61 0.91 5.15 12.71; W64 1.86 2.60 12.76; O72 1.19 3.75 14.36; N73 -2.20 2.91 14.39; N74 -2.26 4.29 14.81; H75 0.47 3.43 14.92; H76 -2.31 2.26 15.18; H77 -1.49 4.54 15.43; H78 -3.14 4.48 15.28"}, "run_times": ["search for the step's paths with the learned potential PET-MAD and D3(BJ) (78 atoms): 822 s on 16 vCPUs (Intel Xeon).", "first guesses at the step's saddles with the learned potential PET-MAD and D3(BJ) (78 atoms): 186 s on 16 vCPUs (Intel Xeon).", "searches for saddles and their ends with a learned potential, and not DFT, 3 runs (78 atoms): 29 to 128 s each on one shared H100.", "turning groups about their bonds, with no energies: 3 s on 4 vCPUs (Intel Xeon).", "relaxations with a learned potential, and not DFT, 2 runs (78 atoms): 32 to 36 s each on one shared H100.", "checks of the proposed structures with the learned potential PET-MAD and D3(BJ), 2 runs (78 atoms): 24 to 76 s each on 8 vCPUs (AMD EPYC, Intel Xeon).", "r²SCAN+rVV10 relaxation in our DFT code, with the learned potential PET-MAD choosing the steps, 7 runs (72 to 78 atoms): 97 to 254 s each on 16 vCPUs (AMD EPYC, Intel Xeon).", "r²SCAN+rVV10 single point in our DFT code, with a search for lower electronic states, 10 runs (72 to 78 atoms): 465 to 1,592 s each on 16 vCPUs (AMD EPYC, AMD EPYC 9755, Intel Xeon, Intel Xeon 6975P-C).", "r²SCAN+rVV10 relaxation of a molecule in our DFT code, with the learned potential PET-MAD choosing the steps (6 atoms): 19 s on 8 vCPUs (AMD EPYC).", "r²SCAN+rVV10 single point of a molecule in our DFT code, with a search for lower electronic states (6 atoms): 15 s on 8 vCPUs (AMD EPYC).", "r²SCAN+rVV10 search for saddles and their ends in our DFT code, with the learned potential PET-MAD choosing the steps (78 atoms): 4,853 s on 16 vCPUs (Intel Xeon).", "search for the lowest product with the learned potential PET-MAD and D3(BJ) (78 atoms): 413 s on 16 vCPUs (AMD EPYC).", "rev-vdW-DF2 single point in our DFT code, with a search for lower electronic states, 2 runs (72 to 78 atoms): 303 to 397 s each on 16 vCPUs (AMD EPYC).", "RPBE single point in our DFT code, with a search for lower electronic states, 2 runs (72 to 78 atoms): 292 to 301 s each on 16 vCPUs (AMD EPYC, Intel Xeon).", "rev-vdW-DF2 single point of a molecule in our DFT code, with a search for lower electronic states (6 atoms): 17 s on 8 vCPUs (AMD EPYC).", "RPBE single point of a molecule in our DFT code, with a search for lower electronic states (6 atoms): 12 s on 8 vCPUs (AMD EPYC).", "rev-vdW-DF2 single points on 3 structures in our DFT code, with a search for lower electronic states (78 atoms): 772 s on 16 vCPUs (AMD EPYC).", "RPBE single points on 3 structures in our DFT code, with a search for lower electronic states (78 atoms): 1,096 s on 16 vCPUs (AMD EPYC).", "r²SCAN+rVV10 force constants by finite differences in our DFT code, 4 runs (72 to 78 atoms): 883 to 3,991 s each on 16 vCPUs (AMD EPYC, Intel Xeon).", "r²SCAN+rVV10 force constants by finite differences in our DFT code (6 atoms): 100 s on 8 vCPUs (AMD EPYC)."]}